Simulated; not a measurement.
{"formula": "Rb3Au2TlBi2", "space_group": "Pm", "property": "refractive index and optical absorption", "method": {"name": "r²SCAN+rVV10 by independent particles, moved to HSE06's gap, without excitons, local fields, phonons or spin–orbit coupling", "program": "dft", "known_error": "In our tests on 54 crystals with direct gaps over 1.2 eV, it missed the refractive index measured below the gap by 3% on average, while Abbe numbers were about a quarter too high, and absorption near the edge was often only half the measured."}, "notes": ["If p, d or f levels of Au, Tl and Bi form a band edge, spin–orbit coupling mixes them, which can brighten a weak or forbidden transition, though not one that parity forbids, and can shrink the spread between polarisations.", "The remaining notes are on the crystal's structure and ground state.", "Without spin–orbit coupling, the gap in r²SCAN+rVV10 of a compound of Pb, Bi or Po can be far wider than the real one, as it is in PbTe and Bi₂Te₃.", "With spin–orbit coupling a gap in r²SCAN+rVV10 is usually too narrow, so it needn't be nearer the real one than the gap without."], "caution": "Some of these results are doubtful; see the notes after them.", "structure": {"cell": {"a": 6.315, "b": 6.992, "c": 6.977, "beta": 111.71}, "sites": [["Rb", "1a", 0, 0, 0], ["Rb", "1a", 0.3659, 0, 0.6941], ["Rb", "1b", 0.0105, 0.5, 0.2612], ["Au", "2c", 0.4911, 0.2772, 0.1637], ["Tl", "1b", 0.653, 0.5, 0.582], ["Bi", "1a", 0.7528, 0, 0.4173], ["Bi", "1b", 0.2391, 0.5, 0.8298]], "relaxed_in": "r²SCAN+rVV10", "starting_structure": "a calculated one from the Open Quantum Materials Database"}, "values": {"refractive_index_at_long_wavelengths": 3.55, "electronic_permittivity": 12.6, "refractive_index_at_589_nm": 3.76, "refractive_index_at_589_nm_by_polarisation": {"at 15° from a": 2.91, "at 37° from c": 3.92, "along b": 4.36}, "birefringence_at_long_wavelengths": 0.683, "birefringence_at_589_nm": 1.452, "abbe_number": null, "onset_of_direct_absorption_at_1_per_μm_eV": 1.18, "onset_above_band_gap_eV": 0.99, "onset_of_direct_absorption_at_10_per_μm_eV": 1.37, "direct_absorption_at_589_nm_per_μm": 35, "efficiency_of_an_ideal_solar_cell_0.5_μm_thick_by_direct_absorption_percent": 0.6}, "ground_state": {"method": "r²SCAN+rVV10", "program": "dft", "energy_above_hull_meV_per_atom": 34, "magnetic_order": "none"}, "notes_on_the_results": {"notes": ["Every transition is moved up by 0.21 eV, which makes the least direct gap 1.07 eV, as in HSE06. The band gap in HSE06 is 0.19 eV, and without phonons nothing is absorbed between the two.", "The transition across r²SCAN+rVV10's least direct gap, at Γ, is weak: its Kane energy 2|p|²/m is 0.24 eV, as a mean over polarisations. The first transition at that point whose mean Kane energy is 1 eV or more lies 1.16 eV higher.", "Some polarisation reaches 1 per μm at 1.10 eV, and at 1.21 eV all of them do, a spread of 0.11 eV. The first polarisation lies at 36° from c and the last along b, 90° apart.", "Up to 8 eV, the mean ε₂, smoothed by 0.1 eV, has peaks of 17 at 1.6 eV and 16 at 2.4 eV.", "Light of 589 nm lies above the direct gap, so the index there is the real part of a complex one, which we haven't tested and which can change fast with the wavelength. The mean index doesn't rise from 656 nm to 486, where it is 3.60 and 3.05, so it has no Abbe number.", "Sunlight (AM1.5G) offers 69.0 mA/cm² above the band gap of 0.19 eV, of which a film 500 nm thick on a mirror, with no reflection at its front, absorbs 42.2 by direct transitions. With only the radiative loss of a perfect absorber with that gap, a film's efficiency would be 0.6%. With so indirect a gap a real film also absorbs with a phonon's help, as silicon does, and could be far more efficient.", "Spin–orbit coupling, which is left out, narrows the least direct gap by 0.23 eV, and may move the onsets by as much. A solar cell's efficiency could be far from this one.", "Spin–orbit coupling may invert these bands, which would make this spectrum's edge false.", "The onsets share the error of HSE06's gap. In our tests on 27 semiconductors to which it gave under 1 eV, HSE06 missed the measured gap by 0.2 eV on average."]}, "run_times": {"this_property": ["HSE06 single point with band energies (8 atoms, 48 k-points, bands at 6 k-points): 43 s on 16 vCPUs (Intel Xeon).", "r²SCAN+rVV10 single point with independent-particle optics (8 atoms, 120 k-points, 60-point k-mesh for the optics, 103 bands, k·p interpolation between the k-points): 1.9 min on 4 vCPUs (Intel Xeon).", "r²SCAN+rVV10 single point with independent-particle optics (8 atoms, 120 k-points, 1 k-point for the optics, 15 empty bands): 2.0 min on 4 vCPUs (Intel Xeon).", "Together these used 27 vCPU-minutes."]}}